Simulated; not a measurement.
{"formula": "Yb2HfH8", "space_group": "Imm2", "property": "electric field gradients and quadrupole couplings", "method": {"name": "r²SCAN", "program": "dft", "known_error": "In our tests on 74 crystals, 83 quadrupole couplings of various elements lay typically 10% from the measured ones, and within 25% four times in five, though small ones can be far off."}, "notes": ["The gradients are for atoms at rest. Vzz is the tensor's principal value of largest size. A coupling is the size of eQVzz/h, for the isotope's tabulated quadrupole moment Q (Stone, IAEA, INDC(NDS)-0833, 2021). A site's number counts its element's sites in the structure's order.", "Spin–orbit coupling is left out, which can move the gradients at and beside Yb and Hf. In our tests it moved some heavy elements' by next to nothing, and Bi's in Bi₂Se₃ by over half.", "Our tests had no ²H.", "The remaining notes are on the crystal's structure and ground state.", "r²SCAN binds trivalent Yb too weakly, by about 0.6 eV for each Yb atom beyond its usual error, and divalent YbCl₂ by 0.4, in our tests against measurement.", "r²SCAN puts ytterbium's filled 4f states too high, so the real gap may be much wider than r²SCAN's.", "With spin–orbit coupling a gap in r²SCAN is usually too narrow, so it needn't be nearer the real one than the gap without."], "caution": "Some of these results are doubtful; see the notes after them.", "values": {"sites": {"Yb": {"Vzz_1e21_V_per_m2": null}, "Hf": {"Vzz_1e21_V_per_m2": 23.5, "asymmetry": 0.16, "isotope": "177Hf", "quadrupole_coupling_size_MHz": 1911, "highest_NQR_line_MHz": 408}, "H1": {"Vzz_1e21_V_per_m2": 0.52, "asymmetry": 0.8, "Vzz_axis": "towards a neighbouring Hf", "isotope": "2H", "quadrupole_coupling_size_MHz": 0.036, "highest_NQR_line_MHz": 0.034}, "H2": {"Vzz_1e21_V_per_m2": 0.31, "asymmetry": 0.07, "Vzz_axis": "towards a neighbouring Hf", "isotope": "2H", "quadrupole_coupling_size_MHz": 0.021, "highest_NQR_line_MHz": 0.016}, "H3": {"Vzz_1e21_V_per_m2": 0.42, "asymmetry": 0.41, "Vzz_axis": "towards a neighbouring Hf", "isotope": "2H", "quadrupole_coupling_size_MHz": 0.029, "highest_NQR_line_MHz": 0.025}}}, "structure": {"cell": {"a": 5.056, "b": 10.359, "c": 3.709}, "sites": [["Yb", "4d", 0, 0.325, 0], ["Hf", "2a", 0, 0, 0.1149], ["H", "4c", 0.2545, 0, 0.4999], ["H", "4d", 0, 0.1622, 0.4339], ["H", "8e", 0.241, 0.3603, 0.4937]], "relaxed_in": "r²SCAN", "starting_structure": "a guess, made by putting other elements into another crystal's structure, and relaxing or resizing it with learned potentials"}, "ground_state": {"method": "r²SCAN", "program": "dft", "energy_above_hull_meV_per_atom": 0, "magnetic_order": "none"}, "notes_on_the_results": {"notes": ["In 10²¹ V/m², Vzz comes out as −6.65 (asymmetry 0.64) at Yb. That isn't given as a value, since the f shell may be partly filled, and this calculation can't be relied on for which of its orbitals are filled.", "Where the asymmetry is near 1, Vzz's sign and axis say little.", "The remaining notes are on the crystal's structure and ground state.", "Spin–orbit coupling takes the ground state's density of states at the Fermi level from 0.00 to 0.54 per eV per atom."]}, "run_times": {"this_property": ["r²SCAN single point with electric field gradients (11 atoms, 432 k-points): 17 s on 4 vCPUs (AMD EPYC)."]}}